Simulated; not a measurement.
{"formula": "Fe6CoAl", "space_group": "Cmmm", "property": "relaxed structure and formation energy", "method": {"name": "r²SCAN", "program": "dft", "known_error": "On magnetic metals in our tests, it missed measured formation enthalpies by 0.08 eV per atom and volumes by 2% on average. Its competing phases and elements may have used any of our builds. Put on one zero, their energies agreed within 0.13 meV per atom in nine of ten, but about one magnetic run in fifty ended in another state."}, "notes": ["A learned potential took the relaxation's first steps, and DFT finished it. No distortion of lower symmetry was looked for, except any that an order of spins or orbitals brings, so the crystal may be unstable against one.", "The hull is built from a list of measured and predicted phases of these elements, in the same method. Most of those were relaxed by a learned potential and then loosely by DFT, which in a few left the potential's cell as it was.", "In our tests the cohesive energies of 22 transition metals missed by 0.4 eV per atom on average, and a compound carries its elements' errors in proportion.", "The states at the Fermi level are averaged over about 0.1 eV.", "A label such as Fe1 counts that element's sites, in the structure's order.", "The formation energy is relative to ferromagnetic bcc Fe, ferromagnetic fcc Co (lower in r²SCAN than its usual form) and fcc Al.", "r²SCAN puts the magnetic metals Cr, Fe and Co too low in energy beside many of their compounds, so one that has been made can seem unstable, most of all where that element is among its competing phases. In our tests, the formation energies of CoSb, Co₂P, Zr₂Co, HfCo₂, FeGe, FeSi and Cr₃Si lay about 0.1 to 0.2 eV per atom above measured ones, but those of Pt's alloys with Cr or Fe (CrPt₃, FePt, FePt₃ and Fe₃Pt) lay about as far below.", "r²SCAN can give a metal moments that are too large, or that the real one lacks, and can choose the wrong order."], "caution": "Some of these results are doubtful; see the notes after them.", "structure": {"cell": {"a": 5.843, "b": 11.416, "c": 11.4}, "sites": [["Fe", "2a", 0, 0, 0], ["Fe", "2b", 0.5, 0, 0], ["Fe", "2c", 0.5, 0, 0.5], ["Fe", "2d", 0, 0, 0.5], ["Fe", "8n", 0, 0.2554, 0.2518], ["Fe", "16r", 0.2393, 0.122, 0.3715], ["Fe", "16r", 0.2431, 0.1279, 0.1218], ["Co", "4i", 0, 0.252, 0], ["Co", "4k", 0, 0, 0.2462], ["Al", "4j", 0, 0.2576, 0.5], ["Al", "4l", 0, 0.5, 0.2441]], "relaxed_in": "r²SCAN", "before_relaxation": {"source": "a calculated one from the Alexandria database", "space_group": "Cmmm", "cell": {"a": 5.846, "b": 11.286, "c": 11.406}, "sites": [["Fe", "2a", 0, 0, 0], ["Fe", "2b", 0.5, 0, 0], ["Fe", "2c", 0.5, 0, 0.5], ["Fe", "2d", 0, 0, 0.5], ["Fe", "8n", 0, 0.2539, 0.2513], ["Fe", "16r", 0.2422, 0.1228, 0.3729], ["Fe", "16r", 0.2438, 0.1273, 0.1227], ["Co", "4i", 0, 0.2514, 0], ["Co", "4k", 0, 0, 0.247], ["Al", "4j", 0, 0.2547, 0.5], ["Al", "4l", 0, 0.5, 0.2468]]}}, "values": {"formation_energy_eV_per_atom": -0.136, "energy_above_hull_meV_per_atom": 26, "cohesive_energy_eV_per_atom": 4.67, "band_gap_eV": 0.0, "states_at_fermi_level_per_eV_per_atom": 0.4, "unenhanced_sommerfeld_coefficient_mJ_per_K2_per_mol_of_atoms": 0.95, "density_g_per_cm3": 7.35, "volume_Å3_per_atom": 11.88, "magnetic_order": "ferromagnetic", "kind_of_order_is_decided_in_this_method": true, "net_moment_μB_per_formula_unit": 17.6, "dimensions_of_bonding": 3, "is_polar": false, "nearest_neighbours_Å": {"Fe–Co": 2.44, "Fe–Fe": 2.46, "Fe–Al": 2.52}, "neighbours": {"Fe1": "10 Fe (8 at 2.46 and 2 at 2.92 Å) and 4 Co (2 at 2.81 and 2 at 2.88 Å)", "Fe2 and Fe5": "10 Fe (8 at 2.48 to 2.52 and 2 at 2.92 Å), 2 Al at 2.78 to 2.83 Å and 2 Co at 2.83 to 2.92 Å", "Fe3": "10 Fe (8 at 2.53 and 2 at 2.92 Å) and 4 Al (2 at 2.77 and 2 at 2.92 Å)", "Fe4": "10 Fe (8 at 2.46 and 2 at 2.92 Å), 2 Co at 2.89 Å and 2 Al at 2.94 Å", "Fe6": "1 Co at 2.44 Å, 9 Fe at 2.46 to 2.93 Å and 3 Al (2 at 2.52 and 1 at 2.55 Å)", "Fe7": "3 Co (1 at 2.44, 1 at 2.46 and 1 at 2.48 Å), 10 Fe at 2.46 to 3.00 Å and 1 Al at 2.52 Å", "Co1": "12 Fe (8 at 2.44 to 2.46 and 4 at 2.83 to 2.88 Å)", "Co2": "12 Fe (8 at 2.44 to 2.48 and 4 at 2.81 to 2.92 Å) and 2 Al at 2.92 Å", "Al1": "12 Fe at 2.52 to 2.94 Å and 2 Al at 2.93 Å", "Al2": "12 Fe at 2.52 to 2.92 Å and 2 Co at 2.92 Å"}, "shortest_distances_of_other_pairs_Å": {"Co–Co": 2.92}, "lowest_mixture_of_other_formulas": [{"formula": "Fe5Al", "space_group": "C2/m", "share_of_atoms": 0.625, "formation_energy_eV_per_atom": -0.138, "structure_is_by_analogy": true}, {"formula": "Fe5Co2", "space_group": "R-3m", "share_of_atoms": 0.292, "formation_energy_eV_per_atom": -0.146, "structure_is_from": "Alexandria"}, {"formula": "Co2FeAl", "space_group": "Fm-3m", "share_of_atoms": 0.083, "formation_energy_eV_per_atom": -0.393, "structure_is_from": "the Materials Project"}], "energy_above_that_mixture_meV_per_atom": 26}, "notes_on_the_results": {"notes": ["Another structure of this formula, one from OQMD in space group P4/mmm, lies 2 meV per atom below the crystal, which counts as a tie, and has nearly the same volume."]}, "run_times": {"relaxation_and_ground_state": ["The learned potential PET-OMat, first guess at the structure, which DFT may not use (32 atoms): 11 s on 4 vCPUs (AMD EPYC).", "r²SCAN single point (32 atoms, 24 k-points, spin-polarised): 68 s on 4 vCPUs (Intel Xeon).", "r²SCAN single point, 44 runs: from 18 s (32 atoms, 144 k-points, light settings) to 4.0 min (64 atoms, 72 k-points, spin-polarised, light settings) on 16 vCPUs, summing to 63 min.", "r²SCAN relaxation, 3 runs (32 atoms, 120 k-points, spin-polarised): from 77 s (2 steps) to 2.3 min (7 steps) on 16 vCPUs (Intel Xeon), summing to 5.7 min.", "r²SCAN single point, with its SCF unconverged (32 atoms, 144 k-points, spin-polarised, light settings): 5.5 min on 16 vCPUs (Intel Xeon).", "r²SCAN single point (32 atoms, 144 k-points, spin-polarised, light settings): 9.2 min on 32 vCPUs (Intel Xeon).", "r²SCAN single point, 2 runs (32 atoms, 144 k-points, spin-polarised, light settings): 1.9 to 3.4 min each on 16 vCPUs (Intel Xeon).", "r²SCAN single point with band energies (32 atoms, 288 k-points, bands at 134 k-points, spin-polarised): 3.3 min on 16 vCPUs (Intel Xeon).", "Together these used 27 vCPU-hours."]}}